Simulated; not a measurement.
{"material": "amorphous C₅₈H₂₃Si₁₃N₆ at 2.253 g/cm³", "family": "covalent amorphous films", "design": {"base": "C", "second": "N", "second_percent": 6, "third": "Si", "third_percent": 13, "fourth": "H", "fourth_percent": 23, "packing": 82}, "nominal_atomic_percent": {"C": 58.0, "H": 23.0, "N": 6.0, "Si": 13.0}, "method": "One cell of this glass, which learned potentials quenched from the melt and DFT then relaxed. One cell's values scatter about the glass's. Springs hindered gas molecules from forming while it was hot, and where there is Si they also hinder any O from bonding to C or H. The density is an input. So fast a quench leaves far more dangling bonds than a real film has, and the composition may really crystallise or unmix. VASP then calculated the cells in r²SCAN+rVV10 at one k-point, without spin. A cell counts as relaxed if no force is over 0.15 eV/Å. A learned potential proposes how the ions follow a strain or a field, and directions in which it slides are pinned. That can leave one cell's modulus a fifth too high. The moduli are Voigt's averages, an upper bound. Neighbours are counted within 0.4 Å of the sum of their covalent radii but not across four-membered rings, and their means are over the atoms other than hydrogen. The mean bond length averages each kind of bond's median, and leaves out bonds to hydrogen. The formation energy is from the elements' crystals and molecules, whose runs had their own cutoff and k-meshes, with no correction. The electrons' responses are plain r²SCAN's. The spectrum is of independent electrons on a finer mesh, with the empty bands raised by HSE06's shift. The index is at 633 nm, from ε∞ in a finite field, with that spectrum's dispersion. A defect's absorption can pull a cell's index below √ε∞.", "check_against_measurements": {"summary": "Against measurements on deposited films, at their measured densities, this method's mean error, and its root-mean-square error in a change, were: Young's modulus 15% high and 31% (9 cases, and 4 with no value); index 31% high and 76% (10 cases, and 7 with no value); dielectric constant κ 4% low and 23% (13 cases, and 1 with no value). Over amorphous materials of all sorts, they were 1% high and 2% for 50 bond lengths, and 1% high and 13% for 53 coordination numbers. The index did no better than predicting no change. No formation energy or thermal conductivity was compared.", "properties": {"Young's modulus": {"bar": "missed, with an error in a change of 31%, against a bar of 22% and 143% for predicting no change", "least_change_taken_as_resolved": "37%"}, "dielectric constant κ": {"bar": "missed, with an error in a change of 23%, against a bar of 15% and 40% for predicting no change", "least_change_taken_as_resolved": "27%"}, "mean bond length": {"bar": "missed, with an error in a change of 2.7% among films, against a bar of 2% and 22% for predicting no change", "least_change_taken_as_resolved": "4%"}, "mean coordination number": {"bar": "missed, with an error in a change of 13% (15% among films), against a bar of 10% and 69% for predicting no change", "least_change_taken_as_resolved": "17%"}}, "failed": {"refractive index": "an error in a change of 76%, against a bar of 3.5% and 18% for predicting no change"}}, "atoms_in_the_cell": {"C": 68, "H": 27, "N": 7, "Si": 15}, "density_g_per_cm3": 2.253, "youngs_modulus_gpa": 182.875, "mean_coordination": 3.456, "mean_bond_length_angstrom": 1.635, "formation_energy_ev_per_atom": 0.21, "pressure_gpa": 2.528, "bulk_modulus_gpa": 117.437, "shear_modulus_gpa": 73.712, "hse06_gap_between_levels_at_gamma_ev": 0.587, "failures": ["It gave no response to a field. Its gap in r²SCAN is under 0.25 eV, which is too narrow for a finite field."], "structure_from_the_learned_potential": {"cubic_cell_side_angstrom": 10.016, "positions_angstrom": {"C": [[1.941, 2.115, 8.802], [7.788, 0.902, 4.272], [4.947, 7.671, 6.596], [2.525, 8.319, 4.808], [0.268, 0.842, 3.273], [0.143, 2.557, 7.364], [2.316, 0.136, 7.437], [1.152, 5.672, 8.724], [6.483, 8.301, 0.266], [9.917, 3.827, 4.779], [0.79, 8.861, 8.962], [0.446, 9.414, 3.124], [5.919, 9.673, 9.889], [9.883, 5.836, 3.296], [0.344, 1.999, 8.813], [6.652, 4.822, 1.327], [1.347, 4.451, 8.243], [5.046, 9.219, 3.569], [1.991, 0.687, 1.99], [0.45, 4.534, 5.875], [2.377, 3.557, 8.901], [0.984, 5.942, 2.15], [7.613, 6.473, 7.578], [0.299, 6.604, 4.51], [8.594, 2.452, 2.405], [3.696, 3.914, 8.157], [9.57, 1.871, 6.335], [6.405, 4.119, 10.007], [8.042, 4.916, 1.98], [4.156, 1.201, 6.414], [7.007, 4.582, 8.897], [4.828, 7.567, 2.009], [3.229, 9.53, 5.135], [0.688, 3.868, 7.095], [2.818, 1.188, 8.327], [5.37, 2.999, 9.841], [3.913, 6.719, 1.215], [6.186, 8.119, 1.783], [1.595, 9.398, 2.074], [9.61, 4.428, 3.599], [9.73, 2.691, 0.035], [9.176, 1.926, 1.055], [7.918, 5.822, 8.857], [7.478, 9.827, 3.257], [8.733, 3.902, 2.594], [9.832, 2.376, 4.936], [4.338, 8.061, 3.164], [0.36, 8.783, 6.572], [0.648, 5.929, 5.647], [3.04, 0.301, 6.262], [3.528, 7.341, 8.906], [0.497, 7.056, 1.293], [6.29, 9.252, 2.868], [8.612, 6.257, 2.48], [8.252, 7.386, 6.773], [4.304, 1.514, 7.895], [1.257, 9.267, 7.612], [4.853, 2.897, 8.352], [9.09, 1.628, 3.759], [9.104, 7.321, 1.465], [9.308, 8.199, 7.252], [9.378, 8.387, 8.695], [3.219, 7.532, 0.165], [9.053, 0.502, 0.848], [3.234, 7.427, 3.838], [4.467, 9.967, 4.567], [5.0, 1.043, 5.315], [7.588, 7.308, 5.423]], "H": [[6.44, 5.866, 1.079], [0.892, 4.993, 1.584], [2.892, 2.288, 3.929], [0.524, 6.412, 8.269], [7.651, 9.418, 7.672], [6.031, 5.748, 3.685], [8.16, 6.63, 4.804], [0.879, 2.119, 4.8], [4.995, 9.796, 0.449], [1.008, 6.507, 6.482], [1.666, 5.946, 9.617], [4.336, 6.676, 8.627], [7.379, 8.235, 4.901], [5.82, 7.562, 9.815], [2.966, 7.793, 8.106], [4.395, 5.875, 0.709], [2.756, 1.073, 1.329], [4.022, 4.845, 8.627], [6.852, 7.348, 2.16], [5.83, 2.06, 0.137], [7.534, 2.193, 2.315], [2.48, 3.867, 9.95], [7.887, 6.69, 3.162], [8.953, 5.46, 8.855], [4.54, 3.159, 0.522], [9.785, 3.766, 0.123], [6.616, 0.413, 0.244]], "N": [[7.036, 2.674, 6.19], [5.022, 8.717, 7.269], [7.187, 0.289, 7.501], [1.209, 1.557, 2.694], [5.503, 4.88, 6.362], [3.737, 4.645, 2.935], [5.501, 3.151, 3.693]], "Si": [[5.574, 0.044, 8.119], [3.448, 6.906, 5.706], [8.16, 7.494, 9.832], [8.886, 9.258, 2.149], [7.919, 1.171, 6.269], [6.335, 2.105, 4.716], [0.714, 8.385, 4.737], [6.272, 6.385, 6.395], [5.52, 4.642, 2.848], [9.703, 0.277, 9.268], [3.772, 4.57, 6.286], [1.628, 8.324, 0.56], [2.827, 6.054, 2.617], [6.289, 3.688, 7.361], [3.796, 3.406, 4.172]]}}, "structure_relaxed_by_dft": {"cubic_cell_side_angstrom": 10.016, "positions_angstrom": {"C": [[1.941, 2.124, 8.794], [7.805, 0.869, 4.246], [4.98, 7.644, 6.58], [2.524, 8.294, 4.822], [0.285, 0.854, 3.258], [0.149, 2.561, 7.368], [2.319, 0.138, 7.423], [1.15, 5.677, 8.758], [6.451, 8.281, 0.256], [9.918, 3.825, 4.771], [0.792, 8.874, 8.973], [0.479, 9.437, 3.11], [5.886, 9.661, 9.923], [9.884, 5.837, 3.291], [0.347, 2.02, 8.813], [6.649, 4.81, 1.31], [1.346, 4.467, 8.247], [5.071, 9.178, 3.571], [2.018, 0.709, 1.986], [0.454, 4.535, 5.877], [2.379, 3.567, 8.887], [0.97, 5.943, 2.157], [7.681, 6.393, 7.506], [0.278, 6.605, 4.519], [8.603, 2.446, 2.405], [3.687, 3.924, 8.127], [9.582, 1.877, 6.343], [6.415, 4.092, 9.989], [8.026, 4.906, 1.99], [4.173, 1.182, 6.409], [7.024, 4.561, 8.879], [4.819, 7.528, 2.009], [3.237, 9.514, 5.123], [0.693, 3.88, 7.088], [2.82, 1.206, 8.31], [5.349, 3.008, 9.821], [3.893, 6.688, 1.2], [6.183, 8.069, 1.768], [1.629, 9.41, 2.099], [9.606, 4.425, 3.601], [9.742, 2.71, 0.048], [9.197, 1.934, 1.061], [7.94, 5.78, 8.819], [7.5, 9.786, 3.225], [8.722, 3.897, 2.596], [9.845, 2.373, 4.932], [4.344, 8.021, 3.168], [0.339, 8.801, 6.574], [0.618, 5.94, 5.66], [3.046, 0.293, 6.248], [3.533, 7.357, 8.903], [0.486, 7.084, 1.318], [6.305, 9.197, 2.856], [8.603, 6.255, 2.495], [8.238, 7.408, 6.767], [4.293, 1.533, 7.876], [1.256, 9.269, 7.613], [4.845, 2.905, 8.327], [9.103, 1.623, 3.755], [9.09, 7.328, 1.475], [9.279, 8.246, 7.254], [9.347, 8.433, 8.696], [3.211, 7.524, 0.163], [9.053, 0.51, 0.834], [3.251, 7.393, 3.869], [4.478, 9.936, 4.56], [5.031, 0.996, 5.321], [7.59, 7.375, 5.416]], "H": [[6.42, 5.847, 1.046], [0.894, 5.002, 1.569], [2.89, 2.224, 3.961], [0.517, 6.431, 8.323], [7.734, 9.682, 8.003], [6.03, 5.716, 3.687], [8.206, 6.779, 4.76], [0.897, 2.107, 4.827], [4.955, 9.781, 0.485], [0.958, 6.517, 6.506], [1.67, 5.924, 9.662], [4.337, 6.683, 8.623], [7.328, 8.327, 4.962], [5.792, 7.549, 9.781], [3.002, 7.843, 8.1], [4.361, 5.838, 0.681], [2.803, 1.098, 1.343], [4.011, 4.867, 8.587], [6.834, 7.282, 2.126], [5.744, 2.05, 0.156], [7.544, 2.176, 2.299], [2.482, 3.862, 9.945], [7.883, 6.685, 3.186], [8.981, 5.431, 8.898], [4.509, 3.23, 0.483], [9.727, 3.792, 0.11], [6.588, 0.403, 0.278]], "N": [[7.082, 2.694, 6.138], [5.148, 8.684, 7.273], [7.192, 0.436, 7.614], [1.215, 1.582, 2.66], [5.494, 4.862, 6.332], [3.723, 4.619, 2.94], [5.481, 3.112, 3.684]], "Si": [[5.57, 0.034, 8.138], [3.417, 6.898, 5.75], [8.138, 7.477, 9.809], [8.908, 9.257, 2.122], [7.925, 1.162, 6.281], [6.348, 2.074, 4.691], [0.714, 8.397, 4.735], [6.302, 6.356, 6.346], [5.506, 4.614, 2.846], [9.684, 0.286, 9.243], [3.761, 4.56, 6.258], [1.63, 8.341, 0.574], [2.817, 6.043, 2.63], [6.3, 3.678, 7.329], [3.774, 3.371, 4.175]]}}, "run_times": ["melt and quenches on learned NEPs in LAMMPS, and an anneal on PET-MAD-S 1.6, 6 runs (116 to 119 atoms): 6,453 to 7,097 s each on 4 vCPUs (AMD EPYC).", "r²SCAN+rVV10 relaxation in VASP, 5 runs (116 to 119 atoms): 419 to 567 s each on 16 vCPUs (AMD EPYC, Intel Xeon).", "r²SCAN response to a field in VASP, with no result, 2 runs: 36 to 53 s each on 16 vCPUs (Intel Xeon).", "r²SCAN+rVV10 elastic constants in VASP, 5 runs (116 to 119 atoms): 634 to 971 s each on 16 vCPUs (AMD EPYC).", "HSE06 levels in VASP, 3 runs (117 to 119 atoms): 80 to 98 s each on 16 vCPUs (AMD EPYC).", "r²SCAN optical spectrum in VASP, 3 runs (117 to 119 atoms): 273 to 535 s each on 16 vCPUs (AMD EPYC, Intel Xeon).", "r²SCAN response to a field in VASP (119 atoms): 2,428 s on 16 vCPUs (AMD EPYC).", "r²SCAN+rVV10 force constants in VASP (119 atoms): 515 s on 16 vCPUs (AMD EPYC)."]}